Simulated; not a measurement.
{"material": "amorphous SiO₂/largely crystalline HfO₂ with an oxide layer of 75% Sr and 25% Li", "family": "dipole layers between amorphous silica and largely crystalline hafnia", "design": {"dopant": "Sr", "codopant": "Li", "share": 25}, "added_cations_1e14_per_cm2": {"Li": 1.81, "Sr": 5.44}, "method": "Learned potentials made this structure. NEP89 quenched the two films, and PET-MAD relaxed them, and then, with every mass set to 25 u, melted the middle of the stack at 5000 K, held it at 3200 K for 4.5 ps, cooled it to 1400 K in 9 ps and then to 100 K, and relaxed it. r²SCAN at 500 eV (PAW, Γ point, dipole correction) then relaxed it for up to 12 steps, towards 0.12 eV/Å. Atoms tagged 0 stayed where the potentials put them, and those tagged 2 moved as one body. The undoped stacks' and crystalline oxides' values were calculated beforehand in the DFT code, with the same PAW files. A threshold shift is the vacuum step of a blank, which is the same stack with a layer of HfO₂, less this stack's.", "check_against_measurements": "This method missed its check: for six elements, differences between mean shifts were 0.32 V off, where 0.25 was allowed and predicting no change gives 0.44. That supports a large change's direction, and not its size. The other quantities are unchecked. No measured shift was compared for Li. Measured with Sr alone, in other stacks: the most negative of five caps of unknown dose (Kirsch et al., Applied Physics Letters, 2008), whose shifts were 0.25 to 0.6 V in size (Sivasubramani et al., VLSI Symposium 2007).", "limits": "There is no silicon channel, gate metal or fixed charge, and the layer was put at the interface by hand. The potentials have no explicit long-range electrostatics. PET-MAD's energies favour large dipoles more than r²SCAN's do, so it probably exaggerates differences between layers. The slab's free faces can set its gap. The melt's height is fixed by an assumed volume for each oxide, which the added thickness mostly repeats.", "note": "This is one small glass. Its step scatters from glass to glass by 0.6 to 1.2 V, depending on the layer, so only the mean of many is a prediction. A state's shares are as the DFT code divides it among the atoms, and another division would give other shares.", "zero_of_the_shifts": "The blank only adds HfO₂ to HfO₂, which should shift nothing, yet its vacuum step lies 0.26 ± 0.05 V from that of the stack with no layer, for an unknown cause. So the zero of these shifts is unsure by about that much, and those from the blank were mostly more negative than the measured ones.", "threshold_shift_of_all_cells_V": {"mean": -1.219, "standard_error": 0.075, "cells": 128, "mean_from_the_stack_with_no_layer": -0.954}, "r2SCAN": {"vacuum_step_hafnia_less_silica_eV": 0.404, "slab_gap_eV": 3.547, "highest_filled_state_shares": {"O": 0.95, "Si": 0.0, "Hf": 0.05, "Sr": 0.0, "Li": 0.0}, "lowest_empty_state_shares": {"O": 0.61, "Si": 0.3, "Hf": 0.0, "Sr": 0.06, "Li": 0.03}, "threshold_shift_V": -1.634, "largest_force_left_eV_per_angstrom": 0.581, "dopants": {"Li": {"effective_coordination_number": 2.54, "oxygen_bond_angstrom": 1.915, "share_of_its_oxygens_on_Si": 1.0, "share_of_its_oxygens_on_Hf": 0.0}, "Sr": {"effective_coordination_number": 4.93, "oxygen_bond_angstrom": 2.524, "share_of_its_oxygens_on_Si": 0.67, "share_of_its_oxygens_on_Hf": 0.5}}, "Si_O_Si_bridges": 40, "oxygens_on_one_Si": 15, "O_O_bonds": 0}, "structure_from_the_learned_potentials": {"cell_angstrom": [10.5, 10.5, 29.0], "elements": "O Si O O Si Si O O O O O Si O Si O Si O O Si O O O O Si Si O Si O Si O Si O O O Si Si O O Si O O O Si O Si O Si Si Si O O O Si Si O O O Si O O O O O O O Si O O O O O O O O O Hf Hf O O O O O O O O Hf O O O O O O O Hf O O O O O O Hf Hf O O O O Hf O Hf Hf O O O Hf Hf O O O O Hf O O O Hf O Hf O O O Hf Hf Hf O Hf O Hf O Hf Hf Hf Hf O O Hf Sr O Sr Sr Sr O Sr O O Li O O Sr O Li", "tags": "100000110010011000101101101111001010101110010001001100001110001000001010212211122222122112221212211112211111122111121221112122222222221111221111111111111111111", "positions_angstrom": [[8.373, 9.551, 9.779], [5.124, 1.172, 6.381], [5.323, 3.706, 8.719], [8.865, 1.651, 6.084], [7.66, 2.62, 6.603], [10.136, 1.412, 7.054], [9.574, 4.18, 13.716], [4.24, 0.714, 10.24], [8.237, 4.099, 6.351], [4.528, 6.225, 8.725], [10.293, 9.062, 11.956], [8.641, 9.618, 8.211], [7.549, 8.554, 5.36], [0.993, 0.411, 14.705], [4.789, 2.789, 15.211], [0.167, 6.698, 8.745], [8.772, 8.165, 7.509], [3.753, 8.69, 9.186], [3.177, 10.183, 9.572], [9.89, 0.076, 7.933], [2.859, 8.122, 12.587], [6.147, 4.298, 13.498], [0.75, 8.021, 7.949], [9.631, 7.706, 11.662], [2.741, 9.668, 12.379], [2.434, 0.303, 8.245], [7.207, 8.88, 10.728], [7.973, 7.763, 11.583], [5.048, 3.108, 13.64], [3.257, 4.391, 10.089], [5.025, 7.752, 8.77], [9.002, 6.321, 5.541], [6.326, 1.857, 10.446], [10.246, 2.674, 8.083], [9.8, 3.046, 14.887], [6.013, 2.256, 8.916], [0.048, 9.66, 14.947], [3.163, 4.462, 7.322], [9.575, 2.798, 9.559], [9.771, 6.351, 12.494], [6.465, 10.037, 11.508], [3.552, 1.296, 6.001], [1.809, 5.321, 7.02], [1.873, 0.193, 13.335], [9.44, 5.14, 6.569], [1.423, 5.681, 8.573], [2.34, 0.419, 6.635], [0.125, 5.513, 13.56], [8.935, 7.883, 5.901], [7.305, 10.165, 7.487], [2.118, 10.063, 10.815], [10.165, 1.816, 10.625], [4.047, 4.688, 8.714], [1.264, 8.144, 6.4], [5.156, 1.198, 8.019], [0.493, 4.634, 6.299], [6.207, 7.944, 9.84], [5.32, 0.733, 11.556], [5.71, 1.805, 12.806], [9.471, 5.82, 8.047], [0.996, 1.225, 6.23], [10.416, 8.448, 5.496], [0.402, 6.433, 14.839], [2.024, 6.709, 6.153], [6.22, 2.295, 5.891], [6.49, 9.203, 6.438], [7.465, 2.416, 8.207], [5.609, 8.139, 7.294], [10.022, 7.057, 10.137], [2.268, 9.375, 6.113], [8.781, 4.018, 10.105], [5.518, 10.246, 5.704], [4.458, 4.87, 23.59], [4.037, 3.475, 18.562], [6.942, 10.119, 21.823], [8.417, 3.12, 23.21], [6.918, 6.585, 19.444], [8.426, 8.021, 19.119], [8.54, 7.974, 16.165], [1.692, 3.116, 21.824], [4.46, 8.368, 23.587], [6.939, 3.12, 21.827], [9.665, 3.128, 21.622], [4.46, 1.369, 23.587], [0.374, 8.447, 20.066], [5.827, 4.87, 22.117], [4.418, 10.121, 21.63], [6.611, 2.932, 17.54], [0.744, 0.718, 19.488], [1.692, 6.616, 21.826], [2.018, 1.364, 23.637], [9.712, 1.372, 23.576], [8.57, 5.34, 19.028], [0.579, 4.867, 22.109], [1.456, 4.848, 12.979], [7.272, 8.371, 23.638], [2.017, 4.864, 23.639], [9.317, 2.371, 18.052], [5.1, 9.013, 17.454], [3.717, 0.709, 18.058], [2.61, 4.488, 19.443], [0.582, 8.365, 22.107], [4.414, 6.622, 21.632], [2.95, 9.018, 19.146], [5.859, 8.334, 19.976], [5.949, 4.896, 20.02], [1.896, 10.306, 17.97], [0.304, 1.896, 14.303], [7.223, 8.844, 17.292], [0.582, 1.366, 22.106], [7.273, 1.368, 23.637], [1.933, 0.732, 16.0], [6.309, 6.801, 17.624], [9.668, 10.007, 19.423], [10.151, 4.124, 18.058], [2.018, 8.368, 23.638], [2.166, 8.483, 16.666], [6.941, 6.619, 21.828], [1.695, 10.117, 21.821], [10.065, 6.757, 19.428], [0.587, 4.955, 19.96], [3.968, 6.043, 16.024], [9.711, 4.872, 23.583], [5.712, 3.046, 19.277], [9.712, 8.368, 23.578], [8.418, 6.618, 23.211], [4.412, 3.125, 21.632], [9.665, 6.62, 21.622], [7.27, 4.869, 23.64], [3.163, 3.115, 23.216], [8.419, 10.118, 23.208], [5.83, 1.369, 22.116], [9.668, 10.12, 21.622], [3.165, 10.116, 23.214], [6.889, 10.469, 16.103], [7.847, 1.52, 16.976], [3.644, 3.522, 13.012], [3.697, 7.425, 17.384], [3.164, 6.615, 23.216], [5.83, 8.37, 22.115], [4.643, 9.954, 19.364], [3.086, 6.196, 18.813], [1.596, 3.721, 17.99], [0.05, 7.984, 16.112], [6.14, 4.93, 15.938], [8.37, 2.387, 15.193], [4.469, 0.39, 15.652], [7.817, 3.048, 12.292], [2.543, 4.053, 15.679], [10.441, 3.91, 16.064], [1.963, 2.783, 11.64], [5.699, 1.216, 20.006], [4.199, 10.415, 12.54], [8.425, 5.804, 9.872], [0.14, 6.386, 17.601], [7.932, 10.488, 18.424], [3.482, 5.895, 12.157], [10.453, 9.474, 17.672], [0.137, 10.429, 10.899]]}, "structure_after_r2SCAN": {"cell_angstrom": [10.5, 10.5, 29.0], "elements": "O Si O O Si Si O O O O O Si O Si O Si O O Si O O O O Si Si O Si O Si O Si O O O Si Si O O Si O O O Si O Si O Si Si Si O O O Si Si O O O Si O O O O O O O Si O O O O O O O O O Hf Hf O O O O O O O O Hf O O O O O O O Hf O O O O O O Hf Hf O O O O Hf O Hf Hf O O O Hf Hf O O O O Hf O O O Hf O Hf O O O Hf Hf Hf O Hf O Hf O Hf Hf Hf Hf O O Hf Sr O Sr Sr Sr O Sr O O Li O O Sr O Li", "tags": "100000110010011000101101101111001010101110010001001100001110001000001010212211122222122112221212211112211111122111121221112122222222221111221111111111111111111", "positions_angstrom": [[8.455, 9.482, 9.783], [5.124, 1.172, 6.381], [5.323, 3.706, 8.719], [8.865, 1.651, 6.084], [7.66, 2.62, 6.603], [10.136, 1.412, 7.054], [9.826, 3.651, 13.516], [4.08, 0.72, 10.259], [8.237, 4.099, 6.351], [4.528, 6.225, 8.725], [10.181, 8.934, 12.067], [8.641, 9.618, 8.211], [7.549, 8.554, 5.36], [1.303, -0.074, 14.708], [4.79, 2.49, 15.126], [0.167, 6.698, 8.745], [8.772, 8.165, 7.509], [3.753, 8.69, 9.186], [3.093, 10.117, 9.567], [9.89, 0.076, 7.933], [2.457, 7.754, 12.372], [6.146, 3.772, 13.256], [0.75, 8.021, 7.949], [9.639, 7.525, 11.753], [2.676, 9.286, 12.207], [2.434, 0.303, 8.245], [7.282, 8.793, 10.712], [7.984, 7.576, 11.482], [4.89, 2.79, 13.539], [3.295, 4.331, 10.067], [5.025, 7.752, 8.77], [9.002, 6.321, 5.541], [6.268, 1.735, 10.41], [10.246, 2.674, 8.083], [9.943, 2.552, 14.741], [6.013, 2.256, 8.916], [0.371, 9.143, 14.858], [3.163, 4.462, 7.322], [9.589, 2.721, 9.583], [9.616, 6.187, 12.678], [6.62, 10.008, 11.502], [3.552, 1.296, 6.001], [1.809, 5.321, 7.02], [2.178, -0.127, 13.309], [9.44, 5.14, 6.569], [1.423, 5.681, 8.573], [2.34, 0.419, 6.635], [0.218, 5.066, 13.162], [8.935, 7.883, 5.901], [7.305, 10.165, 7.487], [1.983, 9.893, 10.734], [10.122, 1.611, 10.551], [4.047, 4.688, 8.714], [1.264, 8.144, 6.4], [5.156, 1.198, 8.019], [0.493, 4.634, 6.299], [6.214, 7.988, 9.806], [5.205, 0.389, 11.464], [5.294, 1.365, 12.774], [9.471, 5.82, 8.047], [0.996, 1.225, 6.23], [10.416, 8.448, 5.496], [0.984, 5.695, 14.463], [2.024, 6.709, 6.153], [6.22, 2.295, 5.891], [6.49, 9.203, 6.438], [7.465, 2.416, 8.207], [5.609, 8.139, 7.294], [10.133, 6.936, 10.225], [2.268, 9.375, 6.113], [8.77, 3.886, 10.194], [5.518, 10.246, 5.704], [4.947, 3.846, 23.302], [4.277, 2.448, 18.509], [7.431, 9.095, 21.535], [8.906, 2.095, 22.922], [7.317, 5.657, 19.125], [8.831, 7.1, 18.844], [9.01, 7.136, 15.825], [2.181, 2.092, 21.536], [4.949, 7.344, 23.299], [7.428, 2.096, 21.539], [10.154, 2.104, 21.334], [4.949, 0.345, 23.299], [0.812, 7.506, 19.774], [6.316, 3.846, 21.829], [4.906, 9.097, 21.342], [6.755, 1.735, 17.25], [1.088, -0.187, 19.354], [2.181, 5.592, 21.538], [2.507, 0.34, 23.349], [10.201, 0.347, 23.288], [8.997, 4.428, 18.639], [1.068, 3.842, 21.821], [1.211, 4.643, 11.993], [7.761, 7.346, 23.35], [2.506, 3.84, 23.351], [9.694, 1.345, 17.742], [5.564, 8.313, 17.192], [4.061, -0.128, 18.083], [2.944, 3.746, 18.971], [1.071, 7.341, 21.819], [4.903, 5.597, 21.344], [3.397, 8.01, 18.777], [6.277, 7.34, 19.702], [6.458, 3.892, 19.677], [2.275, 9.468, 17.824], [0.565, 1.42, 14.45], [7.645, 7.992, 16.92], [1.071, 0.341, 21.818], [7.762, 0.344, 23.349], [2.279, 0.08, 15.999], [6.704, 6.004, 17.313], [10.016, 9.062, 19.194], [10.439, 3.087, 17.924], [2.507, 7.343, 23.35], [2.589, 7.845, 16.275], [7.43, 5.595, 21.54], [2.184, 9.093, 21.533], [10.49, 5.868, 19.074], [0.996, 4.046, 19.654], [4.433, 5.675, 15.356], [10.2, 3.847, 23.295], [5.998, 2.028, 19.089], [10.201, 7.344, 23.29], [8.907, 5.593, 22.923], [4.901, 2.1, 21.344], [10.154, 5.596, 21.334], [7.759, 3.845, 23.352], [3.652, 2.091, 22.928], [8.907, 9.094, 22.92], [6.318, 0.344, 21.828], [10.157, 9.096, 21.334], [3.654, 9.091, 22.925], [7.304, 9.596, 15.7], [8.219, 0.604, 16.615], [3.454, 3.334, 13.065], [4.155, 6.814, 16.91], [3.653, 5.591, 22.928], [6.319, 7.346, 21.827], [5.07, 8.985, 19.169], [3.628, 5.211, 17.993], [1.9, 2.925, 17.57], [0.498, 7.302, 15.817], [6.475, 4.228, 15.65], [8.511, 1.798, 14.878], [4.815, 0.161, 15.803], [7.817, 2.405, 12.257], [2.635, 3.943, 15.552], [10.298, 3.45, 16.006], [2.103, 2.552, 11.315], [6.23, 0.186, 19.742], [4.269, 9.639, 12.056], [8.497, 5.678, 10.16], [0.744, 5.788, 17.298], [8.333, 9.56, 18.066], [3.433, 5.666, 12.243], [10.87, 8.62, 17.463], [0.015, 10.218, 10.87]]}, "run_times": ["melt and quench of 2 cells with the learned potential PET-MAD, 64 runs (159 atoms): 2,457 to 6,247 s each on 4 vCPUs (AMD EPYC, Intel Xeon).", "r²SCAN relaxation, 128 runs (159 atoms): 148 to 805 s each on 16 vCPUs (AMD EPYC, Intel Xeon).", "HSE06 single point, 4 runs (159 atoms): 485 to 818 s each on 16 vCPUs (AMD EPYC, Intel Xeon)."]}